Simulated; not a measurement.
{"formula": "CaAlTaO5", "space_group": "C2/c", "property": "dielectric response", "method": {"name": "r²SCAN perturbation theory, at 0 K", "program": "dft", "known_error": "In our tests against measurements, in r²SCAN, electronic permittivities under 5, in transition metals' compounds, were typically 10% off (4 crystals), and static ones from 20 to 40 were 16% off (20, mostly measured at room temperature)."}, "notes": ["The indices and the reflectance, at normal incidence, hold well below the gap and above the vibrations, and the polarisability is by Clausius and Mossotti's relation. A single permittivity is a mean over directions, and the single index and the reflectance follow from the mean electronic permittivity. The principal indices are listed lowest first, and the birefringence is their spread.", "Tensors have x along a and y in the plane of a and b, and a Born tensor is that of the atom at its site's listed position, with a row for each direction of the field. An element's sites are numbered in the structure's order.", "The listed frequencies are harmonic, at Γ and transverse, with each degenerate set given once. Stability away from Γ wasn't calculated.", "The values leave out spin–orbit coupling.", "The remaining notes are on the crystal's structure and ground state.", "In a wide-gap oxide of Ti, V, Nb, Ta, Mo or W, the gap in r²SCAN is typically 0 to 15% below the measured edge of absorption, by our tests."], "values": {"static_permittivity": 27.3, "electronic_permittivity": 3.66, "ionic_permittivity": 23.7, "refractive_index": 1.91, "principal_refractive_indices": [1.889, 1.9, 1.954], "birefringence": 0.065, "reflectance_below_the_gap": 0.098, "electronic_polarisability_Å3_per_formula_unit": 11.3, "static_permittivity_tensor": [[25.5, 0, -17.5], [0, 11.7, 0], [-17.5, 0, 44.8]], "electronic_permittivity_tensor": [[3.62, 0, -0.05], [0, 3.57, 0], [-0.05, 0, 3.8]], "born_charges_e": [{"site": "Ca", "mean": 2.46, "tensor": [[2.52, 0, 0.26], [0, 2.66, 0], [0.36, 0, 2.19]]}, {"site": "Al", "mean": 3.0, "tensor": [[2.81, 0, 0.6], [0, 3.37, 0], [-0.15, 0, 2.83]]}, {"site": "Ta", "mean": 6.59, "tensor": [[6.5, -0.29, -0.82], [0.18, 5.68, -0.01], [-0.38, 0.81, 7.58]]}, {"site": "O1", "mean": -2.86, "tensor": [[-1.87, 0, 1.69], [0, -1.87, 0], [1.71, 0, -4.83]]}, {"site": "O2", "mean": -2.24, "tensor": [[-1.78, 0, 0.01], [-0.13, -2.96, -0.7], [0.01, -0.75, -1.98]]}, {"site": "O3", "mean": -2.35, "tensor": [[-3.2, -0.53, -0.87], [-0.68, -1.96, -0.26], [-0.78, -0.29, -1.9]]}], "infrared_active_frequencies_cm-1": [59, 94, 111, 132, 204, 207, 218, 243, 271, 277, 286, 288, 301, 366, 397, 444, 465, 511, 517, 563, 700, 728, 759, 811], "permittivity_that_each_adds": [6.63, 3.41, 0.0, 4.95, 0.0, 1.16, 0.95, 0.34, 0.54, 0.04, 1.83, 0.41, 0.13, 0.92, 0.11, 0.35, 0.03, 0.0, 0.25, 0.75, 0.32, 0.36, 0.2, 0.01], "other_optical_frequencies_cm-1": [44, 135, 158, 171, 219, 265, 280, 287, 352, 360, 394, 443, 514, 516, 534, 558, 729, 750, 765, 877, 945], "highest_polar_longitudinal_frequency_cm-1": 898}, "structure": {"cell": {"a": 6.719, "b": 8.939, "c": 7.368, "beta": 114.4}, "sites": [["Ca", "4e", 0, 0.3325, 0.25], ["Al", "4e", 0, 0.6835, 0.25], ["Ta", "4a", 0, 0, 0], ["O", "4e", 0, 0.0744, 0.25], ["O", "8f", 0.1037, 0.2038, 0.6128], ["O", "8f", 0.1913, 0.4419, 0.9127]], "relaxed_in": "r²SCAN", "starting_structure": "a calculated one from the Materials Project"}, "ground_state": {"method": "r²SCAN", "program": "dft", "energy_above_hull_meV_per_atom": 7, "magnetic_order": "none"}, "notes_on_the_results": {"notes": ["Of the 23.7 that the ions add to the mean permittivity, 6.63 comes from the vibration at 59 cm⁻¹ (kinetic energy 79% Ca and 14% Ta), 4.95 from that at 132 cm⁻¹ (53% O, 29% Ta and 12% Al) and 3.41 from that at 94 cm⁻¹ (70% Ta and 18% O). The polar vibrations' mean frequency, weighted by what each adds and taken over inverse squares, is 94 cm⁻¹.", "The lowest optical vibration's kinetic energy is 72% Ca and 26% O, and the highest one's 90% O.", "The structure's symmetry forbids piezoelectricity."]}, "run_times": {"this_property": ["r²SCAN DFPT Γ-point phonons, permittivity and Born charges with their ground state (16 atoms, 48 k-points, 48-point k-mesh for the density and further k-points of its own for the field's response): 32 s on 16 vCPUs (AMD EPYC)."]}}